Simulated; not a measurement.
{"formula": "CoNiGa2", "space_group": "Cmcm", "property": "optical response and colour of a metal", "method": {"name": "r²SCAN", "program": "dft", "known_error": "In our tests on 21 metals, its reflectance near 633 nm missed the measured one by 4 percentage points in the median, but by 19 to 28 in copper, TiN and AuAl₂, and in an earlier test by 38 in VN."}, "notes": ["The spectrum is that of independent particles, without local fields or spin–orbit coupling. The free electrons' damping isn't calculated, but taken as 0.1 eV. The transitions between bands are smeared by 0.1 eV, and their lifetimes, which would smooth peaks and dips, are left out.", "A reflectance is a flat surface's at normal incidence, and the colour is that of its mirror reflection in daylight. They and ε are means over polarisations. The film is free-standing and has that mean ε, and the sunlight is AM1.5G. The sphere is far smaller than the wavelength, and a value for a range is a mean over photon energy. The dip is the lowest clear local minimum from 390 to 750 nm, and its place is only rough.", "These are the figures of the magnetic order that is given, and can change much with that order. The plasma energy and colour can be far off if the moments are false.", "The lowest plasmon is taken as the first energy at which ε₁ rises through zero with an ε₂ under 2, or under 5 if that zero is sharp. The strongest peak of energy loss can lie far higher. Over 8 eV ε₁ often grazes zero, so the plasmon can be many eV wide, and another zero could have counted. Its energy hasn't been tested against measurement.", "The remaining notes are on the crystal's structure and ground state.", "r²SCAN puts the magnetic metals Cr, Fe and Co too low in energy beside many of their compounds, so one that has been made can seem unstable, most of all where that element is among its competing phases.", "r²SCAN can give a metal moments that are too large, or that the real one lacks, and can choose the wrong order."], "structure": {"cell": {"a": 5.734, "b": 8.144, "c": 4.082}, "sites": [["Co", "4c", 0, 0.1277, 0.25], ["Ni", "4c", 0, 0.6249, 0.25], ["Ga", "8g", 0.2524, 0.3762, 0.25]], "relaxed_in": "r²SCAN", "starting_structure": "a calculated one from the Open Quantum Materials Database"}, "values": {"unscreened_plasma_energy_of_free_electrons_eV": 6.3, "polarisation_of_plasmon_and_onset": "none, as they are those of the mean ε", "lowest_plasmon_eV": 17.94, "interband_onset_eV": null, "reflectance_percent": {"450 nm": 44, "550 nm": 42, "633 nm": 42, "650 nm": 44}, "permittivity_at_633_nm": {"ε1": 0.76, "ε2": 11}, "dip_in_reflectance": {"wavelength_nm": 600, "reflectance_percent": 41}, "interband_ε2": {"0.5 eV": 13, "0.75 eV": 13, "1 eV": 14, "1.25 eV": 14, "1.5 eV": 12, "2 eV": 10, "3 eV": 10, "5 eV": 10}, "colour_CIELAB": {"L*": 71, "a*": -2, "b*": -1, "C*": 2}, "sunlight_absorbed_by_an_opaque_piece_percent": 43, "daylight_through_a_10_nm_film_percent": 34, "width_of_hyperbolic_range_eV": 0.0, "absorption_of_a_small_sphere_in_water_um2_per_um3": {"400 to 700 nm": 19, "700 to 1350 nm": 8.7}, "mean_interband_ε2_from_800_to_2500_nm": 13}, "ground_state": {"method": "r²SCAN", "program": "dft", "energy_above_hull_meV_per_atom": 35, "magnetic_order": "ferromagnetic"}, "notes_on_the_results": {"notes": ["The mean ε₁ first rises through zero at 1.91 eV, but with an ε₂ of 11 that is too damped to count as a plasmon. The lowest zero that is sharp, or has little loss, is the plasmon at 17.94 eV.", "Up to 8 eV, the mean ε₂ of the transitions between bands has local peaks of 13 at 2.4 eV and 19 at 6.0 eV. It is already over 1 at 0.3 eV, the lowest energy that is looked at, so no onset is given. A clear window, in which it stays under 1 just above the plasmon, is looked for only where the plasmon lies under 5 eV.", "Between 0.5 and 5 eV, a small sphere of it in water absorbs with its most prominent peak at 3.40 eV, where its cross-section for each volume is 31 μm² per μm³ and ε is 1.6 + 8.4i for the polarisation that absorbs most. The sphere's plasmon needs ε₁ near −3.5 and a small ε₂.", "From 1.64 eV to 1.95 eV, ε₁ is negative for one polarisation and positive for another. But to count as hyperbolic it has to be larger in size than ε₂ in both, and no such range is 0.05 eV wide. Within that stretch it comes nearest at 1.89 eV, where ε is −0.83 + 11i along a, −0.81 + 11i along b and 0.80 + 12i along c."]}, "run_times": {"this_property": ["r²SCAN single point with independent-particle optics (8 atoms, 864 k-points, 216-point k-mesh for the optics, 116 bands, k·p interpolation between the k-points, spin-polarised): 96 s on 16 vCPUs (Intel Xeon)."]}}